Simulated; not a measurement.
{"formula": "La2Pd2Si", "space_group": "Immm", "property": "orbital make-up of the electronic states", "method": {"name": "r²SCAN, with Löwdin's projections of the states", "program": "our DFT code", "known_error": "In our tests on 61 crystals, our DFT code and VASP agreed within 0.05 eV on a centre and 1 point on a share nine times in ten, but another choice of orbitals often changes a share by 10 to 60% of itself, and typically moves a centre by 0.1 eV, or by 0.3 for an early metal's d and 0.7 for a metal's p."}, "notes": ["Our DFT code projects the states on free atoms' orbitals, made orthogonal by Löwdin's method, and our own script averages over energy, so counts and shares are approximate.", "A shell's centre is the mean energy of the middle 80% of its filled states, over all its element's atoms, and its marks are the means around their 10% and 90% points. Its count includes its share of the bonds, so a formally empty shell has one too.", "Energies are from the Fermi level, and states are counted down to −12 eV, or −17 for La 5d and Si 3p. A shell may have gaps between its marks, so its centre is a mean and needn't be a level. Weight in a distant band can pull a mark far out, and the centre too.", "Densities of states are of both spins, and are converged to about 5%, except beside narrow peaks and in dips. Those at the Fermi level are averaged over about 0.1 eV, so beside a steep edge they take in its tail.", "The rest of the states lies in shells that aren't named, such as most elements' outer s, or in no orbital, as between the atoms. Most metals' empty p shells aren't projected on, so their neighbours' counts and shares take in part of that weight.", "The d shell of La is wide enough to take in part of the neighbours' states, so its weight in the filled states and at the Fermi level can be too high.", "The f shell of La is empty in the free atom, so its count is mixed in from other states, and its weight in the filled states and at the Fermi level depends much on the projection."], "structure": {"cell": {"a": 4.529, "b": 5.674, "c": 8.678}, "sites": [["La", "4i", 0, 0, 0.3006], ["Pd", "4g", 0, 0.2543, 0], ["Si", "2b", 0, 0.5, 0.5]], "relaxed_in": "r²SCAN", "starting_structure": "a calculated one from the Alexandria database"}, "values": {"filled_shells": {"La 5d": {"electrons_per_atom": 2.1, "centre_eV": -2.5, "lower_mark_eV": -5.5, "upper_mark_eV": -0.5}, "La 4f": {"electrons_per_atom": 0.2, "centre_eV": -2.07, "lower_mark_eV": -4.2, "upper_mark_eV": -0.4}, "Pd 4d": {"electrons_per_atom": 9.2, "centre_eV": -3.61, "lower_mark_eV": -4.6, "upper_mark_eV": -2.3}, "Si 3p": {"electrons_per_atom": 3.0, "centre_eV": -2.44, "lower_mark_eV": -4.8, "upper_mark_eV": -0.6}}, "states_at_the_fermi_level_per_eV_per_atom": 0.3, "mean_states_per_eV_per_atom_in_ranges_from_the_fermi_level": {"−1.5 to 0 eV": 0.57, "−0.3 to 0 eV": 0.32, "0 to 0.3 eV": 0.53, "0 to 1.5 eV": 0.89}, "shares_at_the_fermi_level_percent": {"La 5d": 52, "Pd 4d": 15, "Si 3p": 14, "La 4f": 7, "the rest": 13}, "states_at_the_fermi_level_per_eV_per_atom_of_its_element": {"La 5d": 0.39, "La 4f": 0.05, "Pd 4d": 0.11, "Si 3p": 0.2}}, "ground_state": {"method": "r²SCAN", "program": "our DFT code", "energy_above_hull_meV_per_atom": 62, "magnetic_order": "none"}, "notes_on_the_results": {"notes": ["Within 1.5 eV of the Fermi level the density of states, per eV and atom and averaged over about 0.1 eV, is highest (1.23) at the upper end of that range. Within 1.5 eV of the Fermi level it is lowest (0.28) at −0.05 eV."]}, "run_times": {"this_property": ["Our DFT code, r²SCAN single point with density of states (5 atoms, 10×10×10 k-mesh, 19×19×19 k-mesh for the density of states): 25 s on 16 vCPUs (AMD EPYC)."]}}